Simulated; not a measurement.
{"material": "amorphous Si₅₅K₂₃Mg₂₂ oxide", "family": "silicate glasses and oxynitrides", "design": {"base": "Si", "second": "K", "second_percent": 23, "third": "Mg", "third_percent": 22, "fourth": null, "fourth_percent": 0, "nitrogen": 0}, "nominal_atomic_percent": {"K": 9.45, "Mg": 9.03, "O": 58.93, "Si": 22.59}, "method": "One cell of this glass, which learned potentials quenched from the melt and DFT then relaxed. One cell's values scatter about the glass's. Springs kept the hot anions from pairing. So fast a quench leaves more disorder than a real glass has, and the composition may really crystallise or unmix. VASP then calculated the cells in r²SCAN+rVV10 at one k-point, without spin. A learned potential proposes how the ions follow a strain or a field, and directions in which it slides are pinned. That can leave one cell's modulus a fifth too high. The moduli are Voigt's averages, an upper bound. Neighbours are counted within 1.32 times the cation's usual distance to its three nearest anions, and their means are over the cations. The mean bond length averages each kind of bond's median. The formation energy is from the elements' crystals and molecules, with no correction. The electrons' responses are plain r²SCAN's. The spectrum is of independent electrons on a finer mesh, with the empty bands raised by HSE06's shift. Tauc's line is fitted where α is 30,000 to 200,000 per cm, and no gap is given where it ends well below the cells' lowest transitions. The index is at 633 nm, from ε∞ in a finite field, with that spectrum's dispersion.", "check_against_measurements": {"summary": "Against measurements on dense films and bulk glasses of oxides and oxynitrides, this method's mean error, and its root-mean-square error in a change, were: density 1% low and 5% (45 cases); Young's modulus 18% low and 21% (29 cases); index 1% high and 3% (34 cases); dielectric constant κ 3% low and 37% (76 cases); Tauc gap 13% low and 23% (31 cases, and 1 with no value). Over amorphous materials of all sorts, they were 1% high and 2% for 50 bond lengths, and 1% high and 13% for 53 coordination numbers. No formation energy or thermal conductivity was compared.", "properties": {"density": {"bar": "met", "least_change_taken_as_resolved": "12%"}, "Young's modulus": {"bar": "missed, with an error in a change of 21% (23% among films), against a bar of 11% and 64% for predicting no change", "least_change_taken_as_resolved": "26%"}, "refractive index": {"bar": "missed, with an error in a change of 4.1% among films, against a bar of 3.5% and 19% for predicting no change", "least_change_taken_as_resolved": "7%"}, "dielectric constant κ": {"bar": "missed, with an error in a change of 37% (45% among films), against a bar of 15% and 90% for predicting no change", "least_change_taken_as_resolved": "45%"}, "Tauc gap": {"bar": "missed, with an error in a change of 23%, against a bar of 9% and 39% for predicting no change", "least_change_taken_as_resolved": "26%"}, "mean bond length": {"bar": "missed, with an error in a change of 2.7% among films, against a bar of 2% and 22% for predicting no change", "least_change_taken_as_resolved": "4%"}, "mean coordination number": {"bar": "missed, with an error in a change of 13% (15% among films), against a bar of 10% and 69% for predicting no change", "least_change_taken_as_resolved": "17%"}}}, "atoms_in_the_cell": {"K": 10, "Mg": 9, "O": 60, "Si": 23}, "density_g_per_cm3": 2.487, "youngs_modulus_gpa": 65.613, "mean_coordination": 4.81, "mean_bond_length_angstrom": 2.127, "formation_energy_ev_per_atom": -2.908, "static_dielectric_constant": 6.26, "refractive_index": 1.522, "tauc_gap_ev": 5.819, "bulk_modulus_gpa": 41.643, "shear_modulus_gpa": 26.512, "electronic_dielectric_constant": 2.287, "hse06_gap_between_levels_at_gamma_ev": 5.4, "failures": [], "structure_from_the_learned_potential": {"cubic_cell_side_angstrom": 11.443, "positions_angstrom": {"K": [[11.027, 5.88, 1.633], [7.594, 7.754, 0.912], [2.429, 10.641, 2.945], [10.205, 0.363, 8.171], [0.116, 2.726, 11.384], [10.492, 10.04, 3.192], [1.569, 3.056, 6.042], [10.475, 2.278, 3.425], [1.861, 5.468, 9.659], [7.825, 7.272, 7.52]], "Mg": [[7.124, 1.932, 9.302], [11.137, 10.79, 11.159], [4.842, 4.584, 1.091], [4.443, 1.085, 4.638], [5.617, 1.774, 1.252], [7.356, 1.089, 5.822], [3.706, 2.702, 10.543], [8.788, 5.183, 10.05], [5.237, 10.448, 7.051]], "O": [[0.691, 0.528, 9.996], [1.108, 11.068, 5.241], [8.497, 1.118, 10.364], [3.217, 7.345, 8.122], [1.324, 3.458, 2.232], [1.785, 0.861, 7.546], [5.72, 8.626, 4.28], [8.58, 3.594, 5.328], [6.701, 10.647, 5.715], [10.891, 2.821, 7.459], [5.524, 8.641, 7.816], [4.181, 8.949, 1.117], [7.057, 4.042, 9.589], [5.815, 0.296, 8.471], [4.999, 10.401, 10.64], [10.206, 6.985, 5.706], [3.713, 11.274, 5.981], [9.099, 7.127, 9.946], [8.568, 4.28, 2.883], [10.174, 9.612, 9.986], [8.422, 5.273, 0.505], [0.666, 9.576, 0.971], [0.291, 7.57, 10.625], [9.035, 4.704, 7.747], [10.82, 7.836, 8.12], [3.61, 8.428, 5.766], [5.512, 6.04, 8.591], [4.855, 3.4, 8.279], [4.534, 4.51, 10.559], [9.028, 2.731, 0.95], [7.462, 0.691, 1.372], [0.127, 5.377, 7.374], [8.003, 2.11, 7.437], [4.735, 7.834, 10.24], [9.652, 7.523, 3.093], [5.47, 1.593, 10.685], [3.746, 2.738, 1.158], [6.492, 3.545, 1.328], [2.505, 9.15, 10.571], [3.758, 4.323, 3.128], [6.65, 4.291, 6.763], [4.726, 6.28, 4.722], [2.047, 2.775, 9.519], [5.603, 1.946, 5.985], [5.631, 0.768, 3.059], [4.718, 6.41, 1.564], [10.102, 0.379, 1.003], [8.271, 8.607, 5.125], [6.22, 4.242, 4.067], [7.44, 10.166, 3.162], [2.163, 7.29, 0.974], [7.979, 6.103, 4.709], [2.988, 1.839, 3.626], [1.271, 7.432, 6.334], [3.351, 0.643, 9.647], [3.315, 7.947, 3.272], [10.629, 4.477, 9.712], [8.154, 1.069, 4.03], [4.173, 4.035, 5.759], [2.151, 9.734, 7.411]], "Si": [[10.631, 4.207, 8.133], [2.521, 8.244, 6.944], [5.558, 4.557, 9.311], [7.205, 0.349, 2.97], [5.315, 3.339, 6.711], [4.083, 9.13, 10.954], [3.625, 7.521, 1.722], [9.101, 7.293, 4.536], [10.374, 8.066, 9.711], [8.15, 3.629, 6.915], [1.855, 1.206, 9.153], [4.785, 7.509, 8.64], [2.136, 11.107, 6.441], [11.29, 6.907, 6.898], [4.355, 7.813, 4.504], [4.703, 4.726, 4.368], [7.03, 9.519, 4.61], [8.806, 1.158, 0.474], [7.801, 4.564, 4.261], [4.932, 0.335, 9.795], [2.812, 3.005, 2.536], [1.349, 8.447, 0.083], [8.042, 3.985, 1.336]]}}, "structure_relaxed_by_dft": {"cubic_cell_side_angstrom": 11.394, "positions_angstrom": {"K": [[10.966, 5.822, 1.584], [7.617, 7.795, 0.896], [2.413, 10.602, 2.935], [10.152, 0.326, 8.113], [0.119, 2.714, 11.347], [10.456, 10.009, 3.19], [1.546, 3.059, 5.997], [10.429, 2.27, 3.412], [1.874, 5.45, 9.636], [7.794, 7.253, 7.477]], "Mg": [[7.109, 1.908, 9.26], [11.085, 10.748, 11.118], [4.817, 4.565, 1.098], [4.414, 1.084, 4.617], [5.576, 1.757, 1.246], [7.337, 1.074, 5.811], [3.685, 2.694, 10.499], [8.744, 5.163, 10.004], [5.211, 10.408, 7.011]], "O": [[0.684, 0.529, 9.959], [1.06, 11.009, 5.22], [8.485, 1.081, 10.304], [3.202, 7.309, 8.101], [1.29, 3.464, 2.219], [1.76, 0.875, 7.5], [5.715, 8.567, 4.244], [8.568, 3.601, 5.31], [6.674, 10.596, 5.683], [10.835, 2.796, 7.449], [5.501, 8.616, 7.788], [4.162, 8.925, 1.133], [7.037, 4.009, 9.555], [5.802, 0.3, 8.421], [4.982, 10.37, 10.605], [10.172, 6.903, 5.661], [3.679, 11.227, 5.948], [9.048, 7.098, 9.885], [8.535, 4.256, 2.866], [10.135, 9.578, 9.936], [8.359, 5.273, 0.497], [0.668, 9.532, 0.967], [0.288, 7.525, 10.566], [9.005, 4.698, 7.737], [10.772, 7.807, 8.063], [3.614, 8.424, 5.757], [5.503, 6.01, 8.555], [4.831, 3.374, 8.258], [4.509, 4.499, 10.527], [8.987, 2.73, 0.918], [7.422, 0.695, 1.355], [0.152, 5.345, 7.358], [7.973, 2.098, 7.412], [4.735, 7.792, 10.215], [9.628, 7.492, 3.052], [5.452, 1.6, 10.636], [3.709, 2.71, 1.154], [6.45, 3.517, 1.331], [2.502, 9.108, 10.513], [3.725, 4.308, 3.108], [6.622, 4.272, 6.737], [4.689, 6.246, 4.734], [2.031, 2.782, 9.47], [5.584, 1.92, 5.962], [5.588, 0.749, 3.042], [4.72, 6.385, 1.587], [10.06, 0.374, 1.026], [8.274, 8.584, 5.103], [6.185, 4.209, 4.052], [7.421, 10.116, 3.129], [2.164, 7.241, 0.958], [7.923, 6.094, 4.672], [2.945, 1.833, 3.626], [1.282, 7.394, 6.287], [3.335, 0.649, 9.592], [3.282, 7.91, 3.274], [10.596, 4.466, 9.704], [8.116, 1.074, 4.013], [4.137, 3.998, 5.741], [2.125, 9.699, 7.4]], "Si": [[10.598, 4.19, 8.124], [2.514, 8.215, 6.921], [5.538, 4.533, 9.281], [7.167, 0.347, 2.951], [5.29, 3.313, 6.688], [4.077, 9.093, 10.917], [3.615, 7.488, 1.728], [9.074, 7.257, 4.497], [10.328, 8.03, 9.654], [8.129, 3.62, 6.895], [1.839, 1.213, 9.104], [4.773, 7.475, 8.612], [2.104, 11.059, 6.41], [11.254, 6.865, 6.854], [4.34, 7.78, 4.496], [4.668, 4.7, 4.354], [7.016, 9.469, 4.58], [8.771, 1.15, 0.468], [7.763, 4.548, 4.24], [4.916, 0.341, 9.744], [2.776, 2.994, 2.528], [1.346, 8.403, 0.074], [7.996, 3.975, 1.323]]}}, "run_times": ["melt and quench on the learned potential PET-MAD-S 1.6, 6 runs (96 to 102 atoms): 3,449 to 4,314 s each on 4 vCPUs (Intel Xeon).", "r²SCAN+rVV10 relaxation in VASP, 6 runs (96 to 102 atoms): 253 to 933 s each on 16 vCPUs (AMD EPYC, Intel Xeon).", "r²SCAN response to a field in VASP, 4 runs (96 to 102 atoms): 903 to 1,432 s each on 16 vCPUs (Intel Xeon).", "r²SCAN+rVV10 force constants in VASP, 4 runs (96 to 102 atoms): 438 to 726 s each on 16 vCPUs (AMD EPYC, Intel Xeon).", "r²SCAN+rVV10 elastic constants in VASP, 6 runs (96 to 102 atoms): 648 to 977 s each on 16 vCPUs (AMD EPYC, Intel Xeon).", "HSE06 levels in VASP, 4 runs (96 to 102 atoms): 125 to 194 s each on 16 vCPUs (AMD EPYC, Intel Xeon).", "r²SCAN optical spectrum in VASP, 4 runs (96 to 102 atoms): 415 to 999 s each on 16 vCPUs (AMD EPYC, Intel Xeon).", "r²SCAN response to a field in VASP (again, by damped steps, as the Born charges had missed their sum rule), 3 runs (96 to 102 atoms): 854 to 1,192 s each on 16 vCPUs (AMD EPYC, Intel Xeon)."]}